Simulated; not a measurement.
{"conductor": "Cu (fcc)", "grain_boundary": "asymmetric 35.4° boundary (1 -4 1)/(-11 -4 5) (Σ27)", "guest": "O", "series": ["O at the asymmetric 35.4° boundary (1 -4 1)/(-11 -4 5) (Σ27) of Cu (fcc)", "9.83 guests per nm² at the asymmetric 35.4° boundary (1 -4 1)/(-11 -4 5) (Σ27) of Cu (fcc)"], "method_of_the_energies": "Plane-wave PAW DFT in our DFT code, at 0 K, without vibrations or spin–orbit coupling. The periodic cell has 240 atoms, and two boundaries about 17 Å apart, which an inversion makes alike. r²SCAN relaxed its atoms (to 0.015 eV/Å, on a coarser mesh, and without the program's test for saddles) and its third vector. The energies are single points on a mesh of 24 k-points in the whole zone, in a single layer along the normal, with a Gaussian smearing of 0.15 eV extrapolated to none, and with the search for lower electronic states on. Those in PBEsol and RPBE are on r²SCAN's structures, scaled evenly to each method's own bulk volume. The plane waves fade out smoothly around 540 eV in r²SCAN, 510 eV in PBEsol and 510 eV in RPBE. The segregation energy is the mean cost of moving a guest to the boundary from the perfect crystal, so a negative one favours the boundary. In the perfect crystal the guest has the lowest of 3 forms that r²SCAN relaxed, in holes that a learned potential proposed or in an atom's place. That cell is fixed, and has 144 sites and 78 k-points. Any of the host's atoms that are gained or lost count at the bulk's energy. The clean boundary has the same cutoffs and k-points.", "method_of_the_resistance": "Landauer transmission at zero bias between two semi-infinite perfect crystals, from plane-wave PAW DFT in our DFT code, in r²SCAN, PBEsol and LAK (the meta-GGA of Lebeda, Aschebrock and Kümmel), all on one structure. The junction's potential comes from a slab of 337 atoms, with about 15 Å or more of each crystal, k-points that span 38 Å or more, a Gaussian smearing of 0.1 eV and no search for lower electronic states. Each crystal's potential comes from a bulk run of its own. The plane waves fade out smoothly around 540 eV in r²SCAN, 510 eV in PBEsol and 570 eV in LAK. The conductance per area, G, is averaged over the electrons' energies at 300 K, with the atoms at rest, and is summed over 72 inequivalent k-points in r²SCAN, on a fixed mesh of 14×10. With G₁ and G₂ the perfect crystals' ballistic conductances, the specific resistance is 1/G − (1/G₁ + 1/G₂)/2, a formula that takes the arriving electrons' directions to be randomised. 1 fΩ m² is 10⁻¹⁵ Ω m². The junction is one boundary of the periodic cell, cut midway to the next on each side, and not relaxed again. The program's second, refined self-consistent run was left out.", "structure_found_by": "The clean boundary is the lowest that r²SCAN relaxed after a search on learned potentials. Each of its repeats was given 8 guests. 2 independent searches, and one more from their best, made 4,761 trials on the learned NEP89 and PET-MAD-XS, many with annealing, that varied the guests' places and the host's atoms. The learned PET-MAD ranked the best, and another learned potential annealed the lowest again. r²SCAN relaxed 11 candidates, and this is the lowest that ended soundly, as the relaxation's mesh ranked them. No larger repeat was tried, and the search kept the boundary to a layer about 10 Å thick. The host could rebuild, so the added resistance includes any change of the host's own form, and the segregation energy any gain that the clean boundary's search had missed.", "tests": "For three lone O and C atoms at such boundaries in Ru and Cu, finer meshes at the boundary changed the segregation energy by at most 0.025 eV (2.5%). A finer sum over k-points, with 15 Å of each crystal in place of 11, changed the added resistance by at most 3% of itself. Thicker grains weren't tested with a guest. Without one, grains about 1.7 times as thick changed the resistance by 7% in MoSi2, by 4% in Cu and by under 2% in seven other conductors. On 15 ordered grain boundaries in 11 conductors, 25 Å of each crystal in the slab changed the resistance by at most 0.5%. As a second code, SIESTA with TBtrans repeated 21 of our smaller general boundaries and faults in PBEsol, on the same structures and by the same formula. Of those, 9 had guests, and all were drawn at random. Our DFT code's whole resistance differed from SIESTA's by a median 0.9%, and by at most 19%.", "lab_check": "We found no usable measurement of what a known amount of an impurity adds to a boundary's resistance. On elemental metals' clean boundaries this method missed its lab check, as in earlier studies, since real polycrystals resisted up to several times as much. These energies haven't been compared with measurements.", "geometry": {"chosen": "At random, from the boundaries with unlike planes on the two sides that fit a small periodic cell, are turned by over 15° and lie over 10° from a symmetric one, leaving out those near Σ3 to Σ11. It stands for a general boundary, but isn't a draw from a real film's.", "lower grain": {"plane": "(1 -4 1)", "along_x": "[1 0 -1]"}, "upper grain": {"plane": "(-11 -4 5)", "along_x": "[1 -4 -1]"}, "disorientation_deg": 35.4, "that_smallest_equivalent_rotation's_axis_from_the_boundary's_normal_deg": 18, "sigma": 27, "largest_strain_of_either_grain_in_the_plane_percent": 0.0, "r²SCAN_lattice_constants_A": [3.576, 3.576, 3.576]}, "doubts": ["Some of these results are doubtful; see the notes after them."], "guests_per_nm2": 9.83, "segregation_energy_eV": {"r²SCAN": -1.34, "PBEsol": -1.32, "RPBE": -1.14}, "resistance": {"r²SCAN": {"specific_resistance_fOhm_m2": 2.02, "conductance_per_fOhm_m2": 0.3442, "perfect_crystal's_ballistic_conductance_per_fOhm_m2": 1.13, "percent_of_channels_reflected": 69.6, "percent_that_must_reflect_for_want_of_a_channel_at_the_same_wavevector_of_this_cell": 3.0, "change_in_the_resistance_on_every_other_k_point_percent": 0.1}, "PBEsol": {"specific_resistance_fOhm_m2": 1.82, "conductance_per_fOhm_m2": 0.3702, "perfect_crystal's_ballistic_conductance_per_fOhm_m2": 1.13, "percent_of_channels_reflected": 67.3, "percent_that_must_reflect_for_want_of_a_channel_at_the_same_wavevector_of_this_cell": 3.0, "change_in_the_resistance_on_every_other_k_point_percent": 0.0}, "LAK": {"specific_resistance_fOhm_m2": 2.14, "conductance_per_fOhm_m2": 0.3309, "perfect_crystal's_ballistic_conductance_per_fOhm_m2": 1.13, "percent_of_channels_reflected": 70.7, "percent_that_must_reflect_for_want_of_a_channel_at_the_same_wavevector_of_this_cell": 3.0, "change_in_the_resistance_on_every_other_k_point_percent": 0.1}}, "its_range_across_methods_as_percent_of_their_mean": 15.9, "resistivity_that_one_such_boundary_across_a_line_every_10_nm_would_add_uOhm_cm": {"r²SCAN": 20.2, "PBEsol": 18.2, "LAK": 21.4}, "the_clean_boundary": {"r²SCAN_energy_J_m2": 1.03, "specific_resistance_fOhm_m2": {"r²SCAN": 0.167, "PBEsol": 0.168, "LAK": 0.171}}, "added_resistance": {"fOhm_m2": {"r²SCAN": 1.85, "PBEsol": 1.65, "LAK": 1.96}, "as_percent_of_the_clean": {"r²SCAN": 1110.1, "PBEsol": 984.5, "LAK": 1147.8}, "agreement": "Every method has the resistance rise.", "fOhm_m2_on_every_other_k_point": {"r²SCAN": 1.86, "PBEsol": 1.65, "LAK": 1.97}}, "the_boundary": {"about": "In r²SCAN, against the perfect crystal with as many atoms. An atom is disturbed if its dozen or so nearest neighbours lie, as a root mean square, over 0.25 Å from their places on either side. Those counts, the distances and the holes are of the host's atoms alone. A guest's neighbours reach to 1.25 times its shortest bond to another element, allowing for the atoms' sizes.", "guests": [{"height_over_the_boundary's_plane_A": 0.4, "neighbours_A": [["Cu", 1.88], ["Cu", 1.97], ["Cu", 2.03], ["Cu", 2.07]], "Voronoi_volume_A3": 10.6, "Bader_charge_e": -1.08}, {"height_over_the_boundary's_plane_A": 0.1, "neighbours_A": [["Cu", 1.87], ["Cu", 1.89], ["Cu", 2.01], ["Cu", 2.11], ["Cu", 2.12]], "Voronoi_volume_A3": 9.7, "Bader_charge_e": -1.11}, {"height_over_the_boundary's_plane_A": 0.8, "neighbours_A": [["Cu", 1.84], ["Cu", 1.96], ["Cu", 1.98], ["Cu", 2.03]], "Voronoi_volume_A3": 10.2, "Bader_charge_e": -1.1}, {"height_over_the_boundary's_plane_A": 0.2, "neighbours_A": [["Cu", 1.95], ["Cu", 1.98], ["Cu", 1.98], ["Cu", 2.02], ["Cu", 2.07]], "Voronoi_volume_A3": 9.8, "Bader_charge_e": -1.12}, {"height_over_the_boundary's_plane_A": 0.0, "neighbours_A": [["Cu", 1.86], ["Cu", 1.95], ["Cu", 2.02], ["Cu", 2.07]], "Voronoi_volume_A3": 10.6, "Bader_charge_e": -1.09}, {"height_over_the_boundary's_plane_A": -0.6, "neighbours_A": [["Cu", 1.93], ["Cu", 1.99], ["Cu", 2.01], ["Cu", 2.06], ["Cu", 2.31]], "Voronoi_volume_A3": 10.3, "Bader_charge_e": -1.12}, {"height_over_the_boundary's_plane_A": 0.7, "neighbours_A": [["Cu", 1.9], ["Cu", 2.02], ["Cu", 2.04], ["Cu", 2.06], ["Cu", 2.08]], "Voronoi_volume_A3": 10.2, "Bader_charge_e": -1.12}, {"height_over_the_boundary's_plane_A": -0.2, "neighbours_A": [["Cu", 1.9], ["Cu", 1.96], ["Cu", 2.05], ["Cu", 2.15], ["Cu", 2.2]], "Voronoi_volume_A3": 10.5, "Bader_charge_e": -1.12}], "the_guest_in_the_bulk": {"sort": "an added atom", "neighbours_A": [["Cu", 1.96], ["Cu", 1.96], ["Cu", 1.97], ["Cu", 1.97], ["Cu", 1.97], ["Cu", 1.97]], "Voronoi_volume_A3": 7.6, "Bader_charge_e": -1.17}, "host's_atoms_gained_by_each_repeat": -2, "with_the_guests": {"repeat's_area_A2": 81.4, "excess_volume_A3_per_A2": 1.07, "disturbed_atoms_per_nm2": 43.0, "thickness_of_their_layer_A": 6.5, "change_in_pairs_within_3.05_A_per_nm2": {"Cu–Cu": -49.2}, "shortest_distances_A": {"Cu–Cu": {"here": 2.32, "in_the_bulk": 2.53}}, "roomiest_hole's_distance_to_its_atoms_A": {"here": 2.34, "in_the_bulk": 1.79}}, "clean": {"repeat's_area_A2": 81.4, "excess_volume_A3_per_A2": 0.3, "disturbed_atoms_per_nm2": 46.7, "thickness_of_their_layer_A": 6.3, "change_in_pairs_within_3.05_A_per_nm2": {"Cu–Cu": -11.1}, "shortest_distances_A": {"Cu–Cu": {"here": 2.29, "in_the_bulk": 2.53}}, "roomiest_hole's_distance_to_its_atoms_A": {"here": 1.98, "in_the_bulk": 1.79}}}, "structure": {"repeat_in_the_plane_A": [[7.5851, 0.0, 0.0], [2.5284, 10.727, 0.0]], "lower_crystal": {"fills_the_heights_below_A": -0.211, "vectors_A": [[-2.5284, 0.0, 0.0], [0.0, -10.727, 0.0], [1.2642, -4.1716, 0.4214]], "atoms_A": [["Cu", 8.849, 10.727, 0.0]]}, "atoms_between_A": [["Cu", 6.329, -0.004, -0.009], ["Cu", 3.793, 0.0, 0.0], ["Cu", 1.256, 0.004, 0.009], ["Cu", 7.585, 6.546, 0.409], ["Cu", 5.054, 6.552, 0.41], ["Cu", 2.53, 6.553, 0.417], ["Cu", 1.267, 2.386, 0.848], ["Cu", 3.796, 2.381, 0.851], ["Cu", 6.319, 2.383, 0.862], ["Cu", 5.049, 8.932, 1.251], ["Cu", 2.532, 8.931, 1.258], ["Cu", 7.591, 8.927, 1.258], ["Cu", 3.801, 4.766, 1.691], ["Cu", 1.263, 4.766, 1.698], ["Cu", 6.32, 4.76, 1.704], ["Cu", 5.072, 0.58, 2.094], ["Cu", 2.523, 0.595, 2.108], ["Cu", 7.585, 0.597, 2.118], ["Cu", 6.317, 7.131, 2.507], ["Cu", 3.799, 7.142, 2.522], ["Cu", 8.846, 7.139, 2.527], ["Cu", 7.594, 2.967, 2.951], ["Cu", 2.536, 2.979, 2.965], ["Cu", 5.049, 2.967, 2.975], ["Cu", 6.316, 9.504, 3.323], ["Cu", 3.79, 9.536, 3.369], ["Cu", 8.87, 9.529, 3.375], ["Cu", 2.55, 5.357, 3.794], ["Cu", 7.574, 5.368, 3.82], ["Cu", 5.063, 5.34, 3.836], ["Cu", 3.788, 1.168, 4.187], ["Cu", 6.326, 1.177, 4.241], ["Cu", 1.293, 1.201, 4.253], ["Cu", 2.542, 7.76, 4.603], ["Cu", 7.557, 7.727, 4.627], ["Cu", 5.051, 7.66, 4.645], ["Cu", 6.329, 3.554, 5.04], ["Cu", 1.254, 3.602, 5.054], ["Cu", 3.777, 3.517, 5.083], ["Cu", 5.094, 10.062, 5.386], ["Cu", 7.563, 10.084, 5.406], ["Cu", 2.552, 10.151, 5.527], ["Cu", 8.852, 5.978, 5.841], ["Cu", 3.817, 5.876, 5.977], ["Cu", 6.344, 5.878, 6.006], ["Cu", 4.958, 1.679, 6.257], ["Cu", 7.635, 1.865, 6.272], ["Cu", 8.791, 8.394, 6.691], ["Cu", 6.275, 8.319, 6.695], ["Cu", 3.796, 8.227, 6.741], ["O", 3.93, 4.135, 6.972], ["Cu", 2.265, 2.962, 7.252], ["O", 2.311, 6.781, 7.295], ["Cu", 7.923, 4.253, 7.339], ["O", 2.92, 9.939, 7.5], ["Cu", 1.841, 0.377, 7.521], ["O", 3.433, 1.378, 7.68], ["O", 6.199, 1.786, 7.754], ["O", 6.511, 5.367, 7.896], ["Cu", 6.826, 10.481, 8.008], ["O", 5.07, 7.713, 8.224], ["O", 7.825, 8.966, 8.316], ["Cu", 5.617, 3.586, 8.448], ["Cu", 7.919, 2.125, 8.67], ["Cu", 3.528, 4.818, 8.735], ["Cu", 1.567, 6.25, 8.962], ["Cu", 6.922, 7.428, 9.123], ["Cu", 4.859, 9.209, 9.368], ["Cu", 2.71, 10.396, 9.384], ["Cu", 3.551, 2.379, 9.55], ["Cu", 5.721, 1.153, 9.568], ["Cu", 1.535, 3.847, 9.756], ["Cu", 7.0, 5.164, 9.852], ["Cu", 4.772, 6.624, 9.948], ["Cu", 8.189, 9.399, 10.27], ["Cu", 2.737, 8.04, 10.285], ["Cu", 3.617, 0.107, 10.576], ["Cu", 1.494, 1.425, 10.661], ["Cu", 6.971, 2.875, 10.802], ["Cu", 4.827, 4.211, 10.804], ["Cu", 2.772, 5.62, 11.016], ["Cu", 8.23, 6.995, 11.166], ["Cu", 6.114, 8.397, 11.352], ["Cu", 3.997, 9.825, 11.523], ["Cu", 6.937, 0.445, 11.595], ["Cu", 4.846, 1.877, 11.752], ["Cu", 2.756, 3.218, 11.852], ["Cu", 8.233, 4.638, 12.002], ["Cu", 6.097, 5.995, 12.065], ["Cu", 4.019, 7.401, 12.301], ["Cu", 9.459, 8.804, 12.449], ["Cu", 7.387, 10.18, 12.601], ["Cu", 2.743, 0.865, 12.779], ["Cu", 0.631, 2.244, 12.886], ["Cu", 6.11, 3.648, 12.999], ["Cu", 4.013, 5.009, 13.12], ["Cu", 1.913, 6.411, 13.276], ["Cu", 7.375, 7.783, 13.419], ["Cu", 5.271, 9.198, 13.592], ["Cu", 3.147, 10.596, 13.737], ["Cu", 6.106, 1.256, 13.854], ["Cu", 4.007, 2.646, 13.997], ["Cu", 1.904, 4.029, 14.104], ["Cu", 7.376, 5.421, 14.243], ["Cu", 5.276, 6.797, 14.377], ["Cu", 3.162, 8.206, 14.542], ["Cu", 8.632, 9.594, 14.706], ["Cu", 4.006, 0.261, 14.854], ["Cu", 1.89, 1.657, 14.999], ["Cu", 7.371, 3.044, 15.117], ["Cu", 5.268, 4.429, 15.245], ["Cu", 3.167, 5.816, 15.378], ["Cu", 8.643, 7.206, 15.521], ["Cu", 6.531, 8.596, 15.675], ["Cu", 4.42, 9.999, 15.829], ["Cu", 7.362, 0.662, 15.972], ["Cu", 5.262, 2.052, 16.106], ["Cu", 3.157, 3.438, 16.236], ["Cu", 8.643, 4.824, 16.356], ["Cu", 6.531, 6.211, 16.497], ["Cu", 4.426, 7.605, 16.637], ["Cu", 2.316, 8.998, 16.798]], "upper_crystal": {"fills_the_heights_above_A": 16.868, "vectors_A": [[7.5851, 0.0, 0.0], [2.5284, 10.727, 0.0], [-2.107, 1.3905, 0.1405]], "atoms_A": [["Cu", -0.213, -1.729, 16.798]]}}, "notes_on_the_results": {"doubts": ["The host has changed its form, which the added resistance includes. With the guests taken out again, r²SCAN relaxes it to 0.17 eV a repeat above the clean form, where it has 0.165 fΩ m² against the clean form's 0.167.", "Fewer than two of the independent searches ended on a form that r²SCAN puts within 0.03 J/m² of this one, so a lower one may well exist."]}, "run_times": ["search for the boundary's low forms, on the learned potentials NEP89, PET-MAD-XS and PET-MAD, 3 runs: 3,690 to 3,754 s each on 32 vCPUs (Intel Xeon).", "anneals by molecular dynamics, and relaxations with a learned potential, and not DFT (242 atoms): 346 s on one shared H100.", "r²SCAN relaxation of a form of the boundary, in our DFT code, 11 runs (240 to 244 atoms): 269 to 995 s each on 16 vCPUs (AMD EPYC, Intel Xeon, Intel Xeon 6975P-C).", "r²SCAN single points of the grains' perfect crystals, in our DFT code, 2 runs (1 atoms): 10 to 14 s each on one H200.", "r²SCAN relaxation of the clean boundary, in our DFT code (228 atoms): 11 s on one H200.", "relaxations of the guest in the perfect crystal's holes, on the learned potential PET-MAD (145 atoms): 118 s on 16 vCPUs (AMD EPYC).", "r²SCAN relaxation of the guest in the perfect crystal, in our DFT code, 3 runs (144 to 145 atoms): 145 to 305 s each on 16 vCPUs (AMD EPYC).", "r²SCAN single point of the perfect supercell, in our DFT code (144 atoms): 45 s on 16 vCPUs (AMD EPYC).", "r²SCAN single point of the guest in the perfect crystal, in our DFT code (145 atoms): 108 s on one H200.", "r²SCAN single point of the perfect supercell, in our DFT code (144 atoms): 127 s on one H200.", "PBEsol relaxation of the bulk, in our DFT code (1 atoms): 6 s on 16 vCPUs (AMD EPYC).", "PBEsol single point of the guest in the perfect crystal, in our DFT code (145 atoms): 56 s on one H200.", "PBEsol single point of the perfect supercell, in our DFT code (144 atoms): 35 s on one H200.", "RPBE relaxation of the bulk, in our DFT code (1 atoms): 6 s on 16 vCPUs (AMD EPYC).", "RPBE single point of the guest in the perfect crystal, in our DFT code (145 atoms): 69 s on one H200.", "RPBE single point of the perfect supercell, in our DFT code (144 atoms): 41 s on one H200.", "r²SCAN single point of the bicrystal with its guests, in our DFT code (240 atoms): 163 s on one H100.", "PBEsol single point of the bicrystal with its guests, in our DFT code (240 atoms): 46 s on one H100.", "PBEsol single points of the grains' perfect crystals, in our DFT code (1 atoms): 10 s on one H200.", "RPBE single point of the bicrystal with its guests, in our DFT code, in which at least one calculation stopped for want of memory: 2,485 s on 32 vCPUs (Intel Xeon).", "RPBE single point of the bicrystal with its guests, in our DFT code (240 atoms): 60 s on one H100.", "RPBE single points of the grains' perfect crystals, in our DFT code (1 atoms): 10 s on one H200.", "r²SCAN single point of the bicrystal, in our DFT code (228 atoms): 74 s on one H200.", "PBEsol single point of the bicrystal, in our DFT code (228 atoms): 44 s on one H200.", "RPBE single point of the bicrystal, in our DFT code (228 atoms): 41 s on one H200.", "r²SCAN transmission in our DFT code, 2 runs (329 to 337 atoms): 209 to 212 s each on one H100.", "PBEsol transmission in our DFT code (337 atoms): 197 s on one H100.", "LAK transmission in our DFT code (337 atoms): 241 s on one H100.", "r²SCAN transmission in our DFT code (331 atoms): 204 s on one H200.", "PBEsol transmission in our DFT code (331 atoms): 165 s on one H200.", "LAK transmission in our DFT code (331 atoms): 230 s on one H200.", "r²SCAN relaxation of the boundary with its guests taken out again, in our DFT code (224 atoms): 434 s on 16 vCPUs (AMD EPYC)."]}